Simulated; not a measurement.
{"formula": "AuPO4", "space_group": "C2/c", "property": "orbital make-up of the electronic states", "method": {"name": "r²SCAN, with Löwdin's projections of the states", "program": "our DFT code", "known_error": "In our tests on 61 crystals, our DFT code and VASP agreed within 0.05 eV on a centre and 1 point on a share nine times in ten, but another choice of orbitals often changes a share by 10 to 60% of itself, and typically moves a centre by 0.1 eV, or by 0.3 for an early metal's d and 0.7 for a metal's p."}, "notes": ["Our DFT code projects the states on free atoms' orbitals, made orthogonal by Löwdin's method, and our own script averages over energy, so counts and shares are approximate.", "A shell's centre is the mean energy of the middle 80% of its filled states, over all its element's atoms, and its marks are the means around their 10% and 90% points. Its count includes its share of the bonds, so a formally empty shell has one too.", "What a shell has below the lowest energy that is counted, as in the 2s bands of N, O and F, is left out, so its count can be short.", "Energies are from the valence-band top, and states are counted down to −12 eV. A shell may have gaps between its marks, so its centre is a mean and needn't be a level. Weight in a distant band can pull a mark far out, and the centre too.", "The shares of the highest filled and the lowest empty state are means over any states that are degenerate with them. Those within 0.3 eV can differ, since a flatter band nearby can outweigh that state.", "The rest of the states lies in shells that aren't named, such as most elements' outer s, or in no orbital, as between the atoms. Most metals' empty p shells aren't projected on, so their neighbours' counts and shares take in part of that weight.", "These states are calculated without spin–orbit coupling, which would split Au 5d.", "The remaining notes are on the crystal's structure and ground state.", "In our tests on compounds of Rh, Ir, Pd, Pt or Au with oxygen or a halogen, the gap in r²SCAN was typically 30 to 50% narrower than HSE06's, which may itself be too wide."], "structure": {"cell": {"a": 7.725, "b": 5.753, "c": 7.726, "beta": 97.77}, "sites": [["Au", "4c", 0.25, 0.25, 0], ["P", "4e", 0, 0.0757, 0.25], ["O", "8f", 0.0204, 0.2264, 0.0882], ["O", "8f", 0.1694, 0.0686, 0.7859]], "relaxed_in": "r²SCAN", "starting_structure": "a calculated one from the Materials Project"}, "values": {"filled_shells": {"Au 5d": {"electrons_per_atom": 8.8, "centre_eV": -3.28, "lower_mark_eV": -6.8, "upper_mark_eV": -0.9}, "P 3p": {"electrons_per_atom": 1.0, "centre_eV": -5.5, "lower_mark_eV": -7.6, "upper_mark_eV": -2.2}, "O 2p": {"electrons_per_atom": 5.0, "centre_eV": -3.4, "lower_mark_eV": -7.4, "upper_mark_eV": -0.7}}, "shares_within_0.3_eV_of_the_valence_band_top_percent": {"O 2p": 75, "Au 5d": 23, "the rest": 1}, "shares_within_0.3_eV_of_the_conduction_band_bottom_percent": {"Au 5d": 44, "O 2p": 44, "P 3p": 3, "the rest": 9}, "shares_of_the_highest_filled_state_percent": {"O 2p": 74, "Au 5d": 24, "the rest": 2}, "shares_of_the_lowest_empty_state_percent": {"Au 5d": 45, "O 2p": 41, "P 3p": 5, "the rest": 10}}, "ground_state": {"method": "r²SCAN", "program": "our DFT code", "energy_above_hull_meV_per_atom": 0, "magnetic_order": "none"}, "run_times": {"this_property": ["Our DFT code, r²SCAN single point with density of states (12 atoms, 144 k-points, 1,152-point k-mesh for the density of states): 11 s on 16 vCPUs (AMD EPYC)."]}}